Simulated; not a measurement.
{"title": "HF turning OH into H₂O, with a second HF as the proton's relay, on hydroxylated monoclinic HfO₂(-111), with 2.3 terminal OH, 2.3 bridging OH and 2.3 H₂O per nm²", "sort": "an anion's removal by an acid", "process": "chemical etching, by neutral molecules or atoms in a vacuum, with no ions, light or solvent", "equation": "*Hf + *OH + HF(g) + HF(g) → *Hf–F + HF(g) + H₂O(g)", "notation": "A star marks an atom that is bound to the rest of the solid, a dot a dangling bond, and (g) one molecule or atom in the gas.", "surface": "hydroxylated monoclinic HfO₂(-111), with 2.3 terminal OH, 2.3 bridging OH and 2.3 H₂O per nm².", "molecules": ["HF, hydrogen fluoride"], "series": [{"series": "A molecule parts over two of the surface's atoms (the etchant: HF; the surface: hydroxylated monoclinic HfO₂(-111), with 2.3 terminal OH, 2.3 bridging OH and 2.3 H₂O per nm²; the atoms to which its halves are drawn: Hf and OH)", "what_changes": "the proton's relay", "here": "HF"}, {"series": "A molecule parts over two of the surface's atoms (the etchant: HF; the proton's relay: HF; the atoms to which its halves are drawn: a cation and OH)", "what_changes": "the surface and its site", "here": "hydroxylated monoclinic HfO₂(-111), with 2.3 terminal OH, 2.3 bridging OH and 2.3 H₂O per nm²; Hf and OH"}], "method": {"slab": "The slab was cut from the bulk crystal, with 3 trilayers, of which the lowest is held. Water was partly split on it, at places that were sought with the learned potential PET-MAD and ranked in r²SCAN+rVV10. Its back has the same ending, which is held too. For this record DFT relaxed all but the 54 held atoms of the slab's 144 (Hf₃₆H₂₄O₈₄), in a periodic cell of 11.87 by 12.09 Å at 114° (1.31 nm²) that is 27.5 Å high.", "dft": "Plane-wave PAW DFT, with a cutoff of 570 eV (around which the plane waves fade out), the Γ point alone, Gaussian smearing of 0.01 eV and a dipole correction. Each gas is one molecule in a box, at the same cutoff. Structures were converged on r²SCAN+rVV10's own forces, to 0.03 eV/Å unless a doubt says otherwise, by our optimiser, in which a learned potential only chooses the next point. Each energy is then a single point with a search for lower electronic states, magnetic ones included. The values in HSE06-D3(BJ), rev-vdW-DF2, RPBE and ωB97M-V are such single points on r²SCAN+rVV10's structures, and not those methods' own minima or saddles. RPBE has no dispersion term, so can put a state that dispersion binds, as it does a large adsorbed molecule, far too high.", "search": "Paths were searched with the potential PET-MAD (PET-MAD-S 1.6, learned from r²SCAN without spin), with D3(BJ) added. From 5 choices of reacting atoms it relaxed 194 poses with the bonds half made, tried to climb from 31 of them to saddles, and drove the bonds from 16 other starts, and found 20 paths, repeats included. The choices were of these sorts: over two bonded atoms; over two atoms that aren't bonded. 5 of the lowest paths were then tried in DFT. The record gives one that runs downhill from the gas if there is one, and otherwise the lowest, preferring those without side reactions. Each saddle has a negative curvature in DFT, and was followed down on both sides. A lower path, or another reaction altogether, may exist. Any barrier between the gas and the path's start wasn't searched for in DFT. Beside those counts, a second search from 31 new starts, with another learned potential, offered DFT two further paths. The lowest product was also sought by a second search, from new starts.", "zero_point_terms": "They are harmonic, from the vibrations of 15 atoms at and around the reacting bonds, with all the others held.", "warnings": "The optimiser's points go through the program's interface for dynamics, which can warn of a trajectory's energy whenever the search jumps to an unrelated structure. A real change of electronic state at a given structure shows against its single point, and is then listed as a doubt."}, "known_errors": ["This sort of step hasn't been checked against measurements. Where 17 saddles from the same search were set against experiments, mostly for small molecules on silicon and metals, r²SCAN+rVV10's energy from the gas was off by 0.38 eV on average (70% of their mean size), and too low in 16.", "In a random 44 steps with a whole barrier, a harder search from another seed moved that by a mean 0.04 eV (3%), and lowered no highest saddle by over 0.05 eV, but in two it found only a barrier 0.3 or 0.5 eV (5 or 48%) higher. Of eight with a partial or stray path, it lowered one by 1.05 eV (75% of those barriers' mean). Of 11 with no barrier, it gave a saddle in one. ", "Energies are electronic ones, extrapolated to no smearing, with no zero-point, thermal or entropy terms and no spin–orbit coupling. They hold for this slab and coverage, and the slab's size wasn't varied for this case."], "doubts": ["Some of these results are doubtful; see the notes after them."], "reacting_bonds": {"mechanism_searched": "The molecule's F goes to Hf. Its H goes to OH, which leaves as H₂O. The proton goes by way of a second HF, which takes it and gives up one of its own.", "site_and_mechanism": "over two atoms that aren't bonded", "bonds_to_form": ["Hf115–F145", "F147–H146", "O130–H148"], "bonds_to_break": ["F145–H146", "F147–H148"], "bonds_free_to_break_or_stay": ["O130–Hf103"]}, "outcome": "One saddle was found on the path. The step's largest rise is from the path's start to the products apart. The path's end is barely a minimum, and would hardly last.", "values": [{"quantity": "barrier, for a later part of the step", "definition": "The energy of the saddle less that of the path's start.", "eV": {"r²SCAN+rVV10": 0.04, "HSE06-D3(BJ)": 0.04, "rev-vdW-DF2": 0.05, "RPBE": 0.05, "ωB97M-V": 0.03}, "agreement": "The slab's 4 methods with dispersion span 0.02 eV.", "zero_point_term_to_add_eV": {"r²SCAN+rVV10": 0.0}}, {"quantity": "saddle's energy from the gas, for a later part of the step", "definition": "The energy of the saddle less that of the reactants apart. It's negative where the saddle lies below the gas's level.", "eV": {"r²SCAN+rVV10": -2.41, "HSE06-D3(BJ)": -2.2, "rev-vdW-DF2": -2.11, "RPBE": -1.42, "ωB97M-V": -2.27}, "agreement": "The slab's 4 methods with dispersion agree on the sign, and span 0.30 eV, or 12% of r²SCAN+rVV10's value. RPBE, without dispersion, has the same sign as r²SCAN+rVV10.", "zero_point_term_to_add_eV": {"r²SCAN+rVV10": 0.18}}, {"quantity": "reverse barrier, for a part of the step", "definition": "The energy of the saddle less that of the path's end.", "eV": {"r²SCAN+rVV10": 0.03, "HSE06-D3(BJ)": 0.06, "rev-vdW-DF2": 0.06, "RPBE": 0.07, "ωB97M-V": 0.02}, "agreement": "The slab's 4 methods with dispersion span 0.04 eV.", "zero_point_term_to_add_eV": {"r²SCAN+rVV10": -0.03}}, {"quantity": "largest rise", "definition": "Each method's own largest rise from one state to a later one, between the reactants and the products, among the states that it calculated. In r²SCAN+rVV10 it's from the path's start to the products apart. In r²SCAN+rVV10 its surface after the step lies 0.24 eV above the lowest product found, so a better way to the gas may need up to that much less.", "eV": {"r²SCAN+rVV10": 2.19, "HSE06-D3(BJ)": 2.02, "rev-vdW-DF2": 1.93, "RPBE": 1.0, "ωB97M-V": 2.05}, "agreement": "The slab's 4 methods with dispersion span 0.26 eV, or 12% of r²SCAN+rVV10's value.", "zero_point_term_to_add_eV": {"r²SCAN+rVV10": -0.19}}, {"quantity": "reaction energy", "definition": "The energy of the products apart less that of the reactants apart. It's negative where the step releases energy. The surface after was relaxed from this path's end, and may not be in its lowest form.", "eV": {"r²SCAN+rVV10": -0.26, "HSE06-D3(BJ)": -0.24, "rev-vdW-DF2": -0.24, "RPBE": -0.49, "ωB97M-V": -0.25}, "agreement": "The slab's 4 methods with dispersion agree on the sign, and span 0.02 eV, or 8% of r²SCAN+rVV10's value. RPBE, without dispersion, has the same sign as r²SCAN+rVV10.", "zero_point_term_to_add_eV": {"r²SCAN+rVV10": -0.01}}, {"quantity": "reaction energy to the lowest product found", "definition": "The same equation's energy, to the lowest product of a separate search over sites and conformers, which a learned potential proposed and DFT relaxed. No path to that product was calculated. This case's series take this value. Its route or site: over two bonded atoms. In it Hf103 is bonded to F145, O109, O97, O108, O94, O118 and O85; F145 is bonded to Hf103.", "eV": {"r²SCAN+rVV10": -0.5, "HSE06-D3(BJ)": -0.45, "rev-vdW-DF2": -0.46, "RPBE": -0.57, "ωB97M-V": -0.48}, "agreement": "The slab's 4 methods with dispersion agree on the sign, and span 0.05 eV, or 10% of r²SCAN+rVV10's value. RPBE, without dispersion, has the same sign as r²SCAN+rVV10."}, {"quantity": "reaction energy before anything leaves", "definition": "The energy of the path's end less that of the reactants apart.", "eV": {"r²SCAN+rVV10": -2.44, "HSE06-D3(BJ)": -2.26, "rev-vdW-DF2": -2.16, "RPBE": -1.49, "ωB97M-V": -2.29}, "agreement": "The slab's 4 methods with dispersion agree on the sign, and span 0.28 eV, or 11% of r²SCAN+rVV10's value. RPBE, without dispersion, has the same sign as r²SCAN+rVV10.", "zero_point_term_to_add_eV": {"r²SCAN+rVV10": 0.21}}, {"quantity": "desorption energy of what leaves", "definition": "The energy of the products apart less that of the path's end. It includes the surface's relaxation afterwards, and no barrier to it was searched for. In r²SCAN+rVV10 its surface after the step lies 0.24 eV above the lowest product found, so a better way to the gas may need up to that much less.", "eV": {"r²SCAN+rVV10": 2.18, "HSE06-D3(BJ)": 2.02, "rev-vdW-DF2": 1.93, "RPBE": 1.0, "ωB97M-V": 2.05}, "agreement": "The slab's 4 methods with dispersion agree on the sign, and span 0.25 eV, or 11% of r²SCAN+rVV10's value. RPBE, without dispersion, has the same sign as r²SCAN+rVV10.", "zero_point_term_to_add_eV": {"r²SCAN+rVV10": -0.22}}], "rate_constants": {"about": "log₁₀ of rates in s⁻¹ over one saddle at one site, by harmonic transition-state theory. Each takes its method's energies, and r²SCAN+rVV10's quantum vibrations of the atoms that the zero-point terms cover, with those under 50 cm⁻¹ raised to that. The spread is that of the methods with dispersion. It isn't the whole error, since tunnelling, other paths, anharmonic motion and the other atoms' entropy are left out. None is given where a barrier is too low for the theory, or from a molecule that the method binds by under 3kT. They haven't been checked against measurements, and aren't rates of growth or etching.", "tables": [{"of": "From the path's start over the saddle. The molecule can desorb instead, so this doesn't rank gases by how readily they react. That saddle is only a later part's, and an earlier one may lie higher. The products lie above this saddle, so the whole step can be far slower.", "rates": [{"celsius": 25, "log10_per_second": {"r²SCAN+rVV10": 11.8, "HSE06-D3(BJ)": 11.8, "rev-vdW-DF2": 11.7, "RPBE": 11.6, "ωB97M-V": null}}]}]}, "notes": ["In the potential, 3 of the 20 paths that were found reached the product with no saddle."], "states": {"about": "All of these are r²SCAN+rVV10's, unless a key names another method. An atom's number is its place in the cell, and a bonded neighbour is any atom within about 1.3 times the sum of the covalent radii, which at a saddle can be a mere contact. Energies count from the surface before the step, with any arriving gas far away. An imaginary wavenumber is from DFT's curvature along a direction that the optimiser's model gave, so its size is a lower limit. Stiff vibrations are the harmonic ones above 1300 cm⁻¹, of the atoms around the reacting bonds alone. A slab's gap and edges are those of the whole thin slab at its k-points, surface states and underside included, so they aren't the material's own. Where a molecule has no bound empty level, its LUMO is a state of its box. The dipole is the whole cell's, and is positive where its positive end is on top.", "in_order": [{"state": "the surface before the step", "is": "a minimum", "lengths_Å": {"O130–Hf103": 2.09}, "stiff_vibrations_per_cm": [3608, 3831], "bonded_neighbours_Å": {"Hf103": "O109 2.06, O130 2.09, O97 2.11, O108 2.15, O118 2.18, O94 2.18, O85 2.26", "Hf115": "O92 1.98, O109 2.05, O95 2.11, O119 2.15, O125 2.16, O121 2.18", "O130": "H142 0.96, Hf103 2.09"}, "bader_charges_e": {"Hf103": 2.72, "Hf115": 2.72, "O130": -1.27}, "gap_eV": {"r²SCAN+rVV10": 4.85, "HSE06-D3(BJ)": 5.89}, "band_edges_from_the_vacuum_eV": {"r²SCAN+rVV10": {"highest_filled": -6.57, "lowest_empty": -1.72}, "HSE06-D3(BJ)": {"highest_filled": -7.28, "lowest_empty": -1.39}}, "dipole_e_Å": 0.0}, {"state": "the first arriving gas", "is": "a molecule of HF", "lengths_Å": {"F145–H146": 0.92}, "stiff_vibrations_per_cm": [4095], "bonded_neighbours_Å": {"F145": "H146 0.92", "H146": "F145 0.92"}, "bader_charges_e": {"F145": -0.72, "H146": 0.72}, "homo_lumo_gap_eV": {"r²SCAN+rVV10": 9.73, "HSE06-D3(BJ)": 10.74}}, {"state": "the second arriving gas", "is": "a molecule of HF", "lengths_Å": {"F147–H148": 0.92}, "stiff_vibrations_per_cm": [4095], "bonded_neighbours_Å": {"F147": "H148 0.92", "H148": "F147 0.92"}, "bader_charges_e": {"F147": -0.72, "H148": 0.72}, "homo_lumo_gap_eV": {"r²SCAN+rVV10": 9.73, "HSE06-D3(BJ)": 10.74}}, {"state": "the path's start", "is": "a minimum", "energy_eV": -2.45, "lengths_Å": {"Hf115–F145": 2.11, "F147–H146": 1.04, "O130–H148": 0.98, "F145–H146": 1.27, "F147–H148": 1.72, "O130–Hf103": 2.26}, "stiff_vibrations_per_cm": [1601, 2098, 3475, 3783, 3808], "bonded_neighbours_Å": {"Hf103": "O109 2.04, O97 2.10, O108 2.14, O85 2.16, O94 2.17, O118 2.17, O130 2.26", "Hf115": "O92 2.08, O109 2.08, O95 2.14, O119 2.17, O125 2.20, O121 2.20, F145 2.11", "O130": "H142 0.96, H148 0.98, Hf103 2.26", "F145": "H146 1.27, Hf115 2.11", "H146": "F147 1.04, F145 1.27", "F147": "H146 1.04", "H148": "O130 0.98"}, "bader_charges_e": {"Hf103": 2.73, "Hf115": 2.77, "O130": -1.25, "F145": -0.78, "H146": 0.74, "F147": -0.78, "H148": 0.66, "sum over the atoms from the gas": -0.16}, "gap_eV": {"r²SCAN+rVV10": 4.86, "HSE06-D3(BJ)": 5.89}, "dipole_e_Å": 0.04}, {"state": "the saddle", "is": "a saddle", "energy_eV": -2.41, "lengths_Å": {"Hf115–F145": 2.08, "F147–H146": 1.0, "O130–H148": 0.97, "F145–H146": 1.34, "F147–H148": 2.23, "O130–Hf103": 2.27}, "angles_deg": {"H146–F145–Hf115": 113, "F145–H146–F147": 171, "H148–F147–H146": 94, "F147–H148–O130": 122, "Hf103–O130–H148": 113}, "imaginary_wavenumber_per_cm": 133, "stiff_vibrations_per_cm": [1605, 2575, 3601, 3770, 3786], "bonded_neighbours_Å": {"Hf103": "O109 2.05, O97 2.10, O108 2.13, O85 2.15, O118 2.17, O94 2.17, O130 2.27", "Hf115": "O109 2.08, O92 2.09, O95 2.13, O119 2.17, O121 2.19, O125 2.22, F145 2.08", "O130": "H142 0.97, H148 0.97, Hf103 2.27", "F145": "Hf115 2.08", "H146": "F147 1.00", "F147": "H146 1.00", "H148": "O130 0.97"}, "bader_charges_e": {"Hf103": 2.73, "Hf115": 2.77, "O130": -1.23, "F145": -0.78, "H146": 0.75, "F147": -0.79, "H148": 0.65}, "gap_eV": {"r²SCAN+rVV10": 4.86, "HSE06-D3(BJ)": 5.89}, "dipole_e_Å": -0.04}, {"state": "the path's end", "is": "a minimum", "energy_eV": -2.44, "lengths_Å": {"Hf115–F145": 2.07, "F147–H146": 0.99, "O130–H148": 1.0, "F145–H146": 1.38, "F147–H148": 3.05, "O130–Hf103": 2.28}, "stiff_vibrations_per_cm": [1634, 2783, 3163, 3758, 3784], "bonded_neighbours_Å": {"Hf103": "O109 2.05, O97 2.10, O108 2.13, O85 2.15, O118 2.17, O94 2.18, O130 2.28", "Hf115": "F145 2.07, O109 2.07, O92 2.09, O95 2.12, O119 2.17, O121 2.19, O125 2.24", "O130": "H142 0.97, H148 1.00, Hf103 2.28", "F145": "Hf115 2.07", "H146": "F147 0.99", "F147": "H146 0.99", "H148": "O130 1.00"}, "bader_charges_e": {"Hf103": 2.72, "Hf115": 2.77, "O130": -1.24, "F145": -0.78, "H146": 0.75, "F147": -0.78, "H148": 0.65}, "gap_eV": {"r²SCAN+rVV10": 4.85, "HSE06-D3(BJ)": 5.89}, "dipole_e_Å": -0.1}, {"state": "the surface after the step", "is": "a minimum", "lengths_Å": {"Hf115–F145": 1.99}, "stiff_vibrations_per_cm": [3859], "bonded_neighbours_Å": {"Hf103": "O109 2.02, O85 2.07, O97 2.10, O118 2.10, O108 2.15, O94 2.16", "Hf115": "F145 1.99, O109 2.12, O92 2.12, O119 2.18, O125 2.19, O121 2.19, O95 2.20", "F145": "Hf115 1.99"}, "bader_charges_e": {"Hf103": 2.68, "Hf115": 2.78, "F145": -0.77}, "gap_eV": {"r²SCAN+rVV10": 4.84, "HSE06-D3(BJ)": 5.86}, "band_edges_from_the_vacuum_eV": {"r²SCAN+rVV10": {"highest_filled": -6.44, "lowest_empty": -1.59}, "HSE06-D3(BJ)": {"highest_filled": -7.16, "lowest_empty": -1.3}}, "dipole_e_Å": 0.07}, {"state": "the first leaving gas", "is": "a molecule of HF", "lengths_Å": {"F147–H146": 0.92}, "stiff_vibrations_per_cm": [4091], "bonded_neighbours_Å": {"H146": "F147 0.92", "F147": "H146 0.92"}, "bader_charges_e": {"H146": 0.72, "F147": -0.72}, "homo_lumo_gap_eV": {"r²SCAN+rVV10": 9.74, "HSE06-D3(BJ)": 10.74}}, {"state": "the second leaving gas", "is": "a molecule of H₂O", "lengths_Å": {"O130–H148": 0.96}, "stiff_vibrations_per_cm": [1642, 3810, 3912], "bonded_neighbours_Å": {"O130": "H148 0.96, H142 0.96", "H148": "O130 0.96"}, "bader_charges_e": {"O130": -1.14, "H148": 0.57}, "homo_lumo_gap_eV": {"r²SCAN+rVV10": 7.22, "HSE06-D3(BJ)": 7.97}}]}, "structures": {"about": "Positions in Å of the reacting groups and the atoms that hold them, with the vacuum along +z. The minima and saddles are r²SCAN+rVV10's. The slab is periodic in its plane, so two bonded atoms may be printed a cell apart.", "the path's start": "O85 1.62 5.62 12.62; O92 -0.23 2.68 13.67; O94 3.21 7.23 13.94; O95 -3.02 3.56 13.98; O97 2.44 3.67 14.18; Hf103 1.97 5.64 14.75; O108 0.91 7.48 14.97; O109 0.03 5.10 15.08; Hf115 -1.30 3.51 15.25; O118 3.99 5.30 15.48; O119 -2.23 1.55 15.36; O121 -2.40 5.38 15.59; O125 0.48 2.59 16.16; O130 1.91 5.41 17.00; H142 2.74 5.01 17.31; F145 -1.74 3.42 17.31; H146 -0.95 4.17 17.96; F147 -0.27 4.82 18.41; H148 1.15 4.99 17.46", "the saddle": "O85 1.62 5.62 12.61; O92 -0.23 2.66 13.68; O94 3.21 7.23 13.93; O95 -3.03 3.56 13.98; O97 2.44 3.66 14.18; Hf103 1.97 5.64 14.74; O108 0.92 7.47 15.01; O109 0.02 5.09 15.05; Hf115 -1.32 3.51 15.24; O118 3.99 5.31 15.48; O119 -2.23 1.54 15.33; O121 -2.40 5.39 15.59; O125 0.47 2.62 16.20; O130 1.86 5.10 16.94; H142 2.72 4.77 17.24; F145 -1.85 3.36 17.25; H146 -1.14 4.17 18.04; F147 -0.51 4.80 18.52; H148 1.19 4.42 17.13", "the path's end": "O85 1.62 5.62 12.62; O92 -0.23 2.64 13.68; O94 3.21 7.23 13.93; O95 -3.03 3.56 13.98; O97 2.44 3.66 14.17; Hf103 1.97 5.63 14.74; O108 0.92 7.46 15.04; O109 0.01 5.08 15.01; Hf115 -1.33 3.51 15.24; O118 3.98 5.32 15.48; O119 -2.23 1.54 15.33; O121 -2.40 5.39 15.59; O125 0.50 2.64 16.21; O130 1.80 4.88 16.88; H142 2.68 4.65 17.22; F145 -1.82 3.36 17.25; H146 -1.34 4.28 18.15; F147 -0.93 4.97 18.74; H148 1.27 4.04 16.84"}, "notes_on_the_results": {"doubts": ["At the path's start F145–H146 and F147–H148 parted already. No saddle was located for that, and one may lie higher.", "Another proposed path, which might be lower, came to nothing in DFT. The path has a hump, at which no saddle was found.", "One of the potential's lowest adsorbed complexes reacted as DFT relaxed it, by this step or another, so there may be a way with no barrier."]}, "run_times": ["search for the step's paths with the learned potential PET-MAD and D3(BJ) (148 atoms): 12,344 s on 16 vCPUs (AMD EPYC).", "starts for a second search with the learned potential PET-MAD and D3(BJ) (148 atoms): 512 s on 8 vCPUs (AMD EPYC).", "searches for saddles and their ends with a learned potential, and not DFT (148 atoms): 144 s on one shared H100.", "single points on a second search's paths with the learned potential PET-MAD and D3(BJ) (148 atoms): 430 s on 4 vCPUs (AMD EPYC).", "r²SCAN+rVV10 relaxation, with the learned potential PET-MAD choosing the steps, 12 runs (143 to 148 atoms): 50 to 248 s each on 16 vCPUs (AMD EPYC, Intel Xeon).", "r²SCAN+rVV10 single point, with a search for lower electronic states, 15 runs (143 to 148 atoms): 119 to 616 s each on 16 vCPUs (AMD EPYC, Intel Xeon).", "r²SCAN+rVV10 relaxation of a molecule in the DFT code, with the learned potential PET-MAD choosing the steps, 3 runs (2 to 3 atoms): 11 to 16 s each on 8 vCPUs (AMD EPYC).", "r²SCAN+rVV10 single point of a molecule in the DFT code, with a search for lower electronic states, 3 runs (2 to 3 atoms): 17 to 48 s each on 8 vCPUs (AMD EPYC, Intel Xeon).", "r²SCAN+rVV10 search for saddles and their ends in the DFT code, with the learned potential PET-MAD choosing the steps (148 atoms): 3,759 s on 16 vCPUs (AMD EPYC).", "search for the lowest product with the learned potential PET-MAD and D3(BJ), 2 runs (146 to 148 atoms): 315 to 460 s each on 16 vCPUs (AMD EPYC).", "first guesses at the step's saddles with the learned potential PET-MAD and D3(BJ) (146 atoms): 289 s on 16 vCPUs (Intel Xeon).", "relaxations with a learned potential, and not DFT (143 atoms): 19 s on one shared H100.", "checks of the proposed structures with the learned potential PET-MAD and D3(BJ) (146 atoms): 58 s on 8 vCPUs (Intel Xeon).", "relaxations with the learned potential PET-MAD and D3(BJ) (143 atoms): 77 s on 8 vCPUs (AMD EPYC).", "rev-vdW-DF2 single point, with a search for lower electronic states, 2 runs (143 to 144 atoms): 96 to 101 s each on 16 vCPUs (Intel Xeon).", "RPBE single point, with a search for lower electronic states, 2 runs (143 to 144 atoms): 59 to 70 s each on 16 vCPUs (AMD EPYC).", "HSE06-D3(BJ) single point, with a search for lower electronic states, 2 runs (143 to 144 atoms): 19 s each on one H200.", "ωB97M-V single point, with a search for lower electronic states, 2 runs (143 to 144 atoms): 52 s each on one H200.", "rev-vdW-DF2 single point of a molecule in the DFT code, with a search for lower electronic states, 3 runs (2 to 3 atoms): 9 to 23 s each on 8 vCPUs (AMD EPYC, Intel Xeon).", "RPBE single point of a molecule in the DFT code, with a search for lower electronic states, 3 runs (2 to 3 atoms): 6 to 10 s each on 8 vCPUs (AMD EPYC).", "HSE06-D3(BJ) single point of a molecule in the DFT code, with a search for lower electronic states, 3 runs (2 to 3 atoms): 12 to 29 s each on 8 vCPUs (AMD EPYC, Intel Xeon).", "ωB97M-V single point of a molecule in the DFT code, with a search for lower electronic states, 3 runs (2 to 3 atoms): 30 to 62 s each on 8 vCPUs (AMD EPYC, Intel Xeon).", "rev-vdW-DF2 single points on 4 structures in the DFT code, with a search for lower electronic states (148 atoms): 265 s on 16 vCPUs (AMD EPYC).", "RPBE single points on 4 structures in the DFT code, with a search for lower electronic states (148 atoms): 349 s on 16 vCPUs (AMD EPYC).", "HSE06-D3(BJ) single points on 4 structures in the DFT code, with a search for lower electronic states (148 atoms): 78 s on one H200.", "ωB97M-V single points on 4 structures in the DFT code, with a search for lower electronic states (148 atoms): 209 s on one H200.", "r²SCAN+rVV10 force constants by finite differences in the DFT code, 5 runs (143 to 148 atoms): 592 to 1,089 s each on 16 vCPUs (AMD EPYC).", "r²SCAN+rVV10 force constants by finite differences in the DFT code, 3 runs (2 to 3 atoms): 25 to 83 s each on 8 vCPUs (AMD EPYC, Intel Xeon)."]}